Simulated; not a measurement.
{"series": "recombinative desorption, as the reaction changes (crystal: Si; face: (001)-2×1; cover of the other sites: none; site: the two atoms of one dimer; a guest atom: with one Ga atom in the nearest like top site that isn't bonded to the site)", "what_changes": "the reaction", "about": "These values are gathered from the members' own records, and the series may have further members that aren't given here. A pair of members is compared in the methods that have both. The methods disagree on it if two put it in opposite orders, each by more than any stated margin, and it's otherwise too close to tell if one is within that margin. Signs are counted likewise. A percentage is null where the mean size is within the margin. Agreement between methods doesn't show that they're right.", "quantities": [{"quantity": "the largest rise on the whole way from the reactants to the products, any desorption included, in eV", "methods_and_checks": ["Plane-wave PAW DFT on slabs in the DFT code, with no zero-point terms. A learned potential proposed the structures, r²SCAN+rVV10 converged them, and any other method is a single point on those. This sort of step missed our check against measurements. Against 6 measured barriers to the desorption of H₂ from Si, Ge and diamond, and of HCl and HBr from Ge, with zero-point terms added and the lowest of our mechanisms for each, r²SCAN+rVV10 was off by 0.33 eV on average (15% of their mean size), and too high in 4. On the same structures the error was 0.34 eV (15%) in HSE06-D3(BJ), 0.43 eV (19%) in rev-vdW-DF2, 0.49 eV (21%) in RPBE. Of 8 differences over 0.3 eV between those cases, r²SCAN+rVV10 had the right sign in 8, and was off by 0.63 eV (39%) on average. Most of the references rest on desorption peaks with an assumed prefactor, and are uncertain by about 15%. The largest misses, on diamond, are each for one mechanism. RPBE has no dispersion term, so can put a state that dispersion binds, as it does a large adsorbed molecule, far too high. The methods' agreement is therefore also counted without it."], "members": [{"member": "Cl* + H* → HCl(g), at the two atoms of one dimer (Si–Cl and Si–H)", "note": "No saddle was found. Its own record lists a doubt.", "r²SCAN+rVV10": 2.93, "HSE06-D3(BJ)": 2.88, "rev-vdW-DF2": 2.67, "RPBE": 2.34}, {"member": "H* + H* → H₂(g), at the two atoms of one dimer (Si–H and Si–H)", "r²SCAN+rVV10": 2.57, "HSE06-D3(BJ)": 2.53, "rev-vdW-DF2": 2.4, "RPBE": 2.41}], "agreement": {"margin": 0.03, "all methods but RPBE": {"on_each_member's_sign": {"agree": 2, "disagree": 0}, "on_each_pair's_order": {"agree": 1, "disagree": 0}}, "all methods": {"on_each_member's_sign": {"agree": 2, "disagree": 0}, "on_each_pair's_order": {"agree": 0, "disagree": 1}}, "HSE06-D3(BJ) against r²SCAN+rVV10": {"on_each_member's_sign": {"agree": 2, "disagree": 0}, "on_each_pair's_order": {"agree": 1, "disagree": 0}, "mean_difference": -0.045, "mean_absolute_difference_as_percent_of_the_mean_size": 1.6, "mean_absolute_difference_in_changes_between_members_as_percent_of_their_mean_size": 2.8}, "rev-vdW-DF2 against r²SCAN+rVV10": {"on_each_member's_sign": {"agree": 2, "disagree": 0}, "on_each_pair's_order": {"agree": 1, "disagree": 0}, "mean_difference": -0.215, "mean_absolute_difference_as_percent_of_the_mean_size": 7.8, "mean_absolute_difference_in_changes_between_members_as_percent_of_their_mean_size": 25.0}, "RPBE against r²SCAN+rVV10": {"on_each_member's_sign": {"agree": 2, "disagree": 0}, "on_each_pair's_order": {"agree": 0, "disagree": 1}, "mean_difference": -0.375, "mean_absolute_difference_as_percent_of_the_mean_size": 13.6, "mean_absolute_difference_in_changes_between_members_as_percent_of_their_mean_size": 119.4}}}, {"quantity": "the reaction energy, in eV", "methods_and_checks": ["Plane-wave PAW DFT on slabs in the DFT code, with no zero-point terms. A learned potential proposed the structures, r²SCAN+rVV10 converged them, and any other method is a single point on those. This sort of step missed our check against measurements. Against 6 measured barriers to the desorption of H₂ from Si, Ge and diamond, and of HCl and HBr from Ge, with zero-point terms added and the lowest of our mechanisms for each, r²SCAN+rVV10 was off by 0.33 eV on average (15% of their mean size), and too high in 4. On the same structures the error was 0.34 eV (15%) in HSE06-D3(BJ), 0.43 eV (19%) in rev-vdW-DF2, 0.49 eV (21%) in RPBE. Of 8 differences over 0.3 eV between those cases, r²SCAN+rVV10 had the right sign in 8, and was off by 0.63 eV (39%) on average. Most of the references rest on desorption peaks with an assumed prefactor, and are uncertain by about 15%. The largest misses, on diamond, are each for one mechanism. RPBE has no dispersion term, so can put a state that dispersion binds, as it does a large adsorbed molecule, far too high. The methods' agreement is therefore also counted without it."], "members": [{"member": "Cl* + H* → HCl(g), at the two atoms of one dimer (Si–Cl and Si–H)", "note": "Its own record lists a doubt.", "r²SCAN+rVV10": 2.93, "HSE06-D3(BJ)": 2.88, "rev-vdW-DF2": 2.67, "RPBE": 2.34}, {"member": "H* + H* → H₂(g), at the two atoms of one dimer (Si–H and Si–H)", "r²SCAN+rVV10": 2.1, "HSE06-D3(BJ)": 2.06, "rev-vdW-DF2": 1.82, "RPBE": 1.69}], "agreement": {"margin": 0.03, "all methods but RPBE": {"on_each_member's_sign": {"agree": 2, "disagree": 0}, "on_each_pair's_order": {"agree": 1, "disagree": 0}}, "all methods": {"on_each_member's_sign": {"agree": 2, "disagree": 0}, "on_each_pair's_order": {"agree": 1, "disagree": 0}}, "HSE06-D3(BJ) against r²SCAN+rVV10": {"on_each_member's_sign": {"agree": 2, "disagree": 0}, "on_each_pair's_order": {"agree": 1, "disagree": 0}, "mean_difference": -0.045, "mean_absolute_difference_as_percent_of_the_mean_size": 1.8, "mean_absolute_difference_in_changes_between_members_as_percent_of_their_mean_size": 1.2}, "rev-vdW-DF2 against r²SCAN+rVV10": {"on_each_member's_sign": {"agree": 2, "disagree": 0}, "on_each_pair's_order": {"agree": 1, "disagree": 0}, "mean_difference": -0.27, "mean_absolute_difference_as_percent_of_the_mean_size": 10.7, "mean_absolute_difference_in_changes_between_members_as_percent_of_their_mean_size": 2.4}, "RPBE against r²SCAN+rVV10": {"on_each_member's_sign": {"agree": 2, "disagree": 0}, "on_each_pair's_order": {"agree": 1, "disagree": 0}, "mean_difference": -0.5, "mean_absolute_difference_as_percent_of_the_mean_size": 19.9, "mean_absolute_difference_in_changes_between_members_as_percent_of_their_mean_size": 21.7}}}]}